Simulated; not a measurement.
{"material": "Ag₃Sn on Si(110)", "family": "metallic compounds on silicon and germanium", "design": {"semiconductor": "Si", "face": "(110)", "contact": "Ag3Sn"}, "name": "Ag₃Sn on Si(110)", "semiconductor": "Si", "semiconductor_face": "(110)", "contact": "Ag3Sn", "contact_structure": "relaxed from COD 9011118", "contact_space_group": "Pmmn", "spin": "none, so any magnetic order is left out", "terminating_element": null, "segregated_element": null, "method": "Periodic cells of alternating semiconductor and contact, each with two interfaces and its own orientation of the contact, which takes the strain. The learned potential PET-MAD chose each cell's endings and arrangement. Our DFT code then relaxed all but the semiconductor's middle in r²SCAN (PAW, 480 eV). A barrier joins r²SCAN's Fermi level to the bulk's HSE06 band edges through the electrostatic potential in that middle, with spin–orbit coupling in the valence edge. It and the interface energy are means of the cell's two interfaces. The interface energy is against the bulk semiconductor and the strained contact, whose strain energy is the learned potential's, at the chemical potentials given, which are in the middle of any range that is left free, and against the pure element for any added atoms. That with no reservoir has each cell at the potentials that favour it least, of those that the two crystals allow. A relaxation has settled once its forces are under 0.12 eV/Å and the next step promises under 0.03 eV, or once they are under 0.35 eV/Å and two steps have gained under 0.03 eV.", "check_against_measurements": {"summary": "This method failed its comparison with measurements on such contacts. Against published barriers of 12 compound contacts on Si and Ge, half of them sputtered nitrides and most with one reading, it was 0.30 eV off (root mean square). The difference between two contacts was 0.36 eV off, which is worse than the 0.26 eV of predicting none, and had the right sign in only 7 of 18 pairs that differ by 0.2 eV or more. Three of the nitrides, including the worst miss, had an amorphous layer at the interface, which the calculation lacks, but it fails without them too. SiGe and interface energies are unchecked. So these values are this method's, and aren't known to be a real contact's.", "properties": {}}, "notes": ["every interface is clean and at 0 K; the search lets the outer 3 to 4 Å of each crystal mix, which for a reactive metal can take up most or all of the contact, as that may be only 11 Å thick", "the search is short and can miss the lowest arrangement, and the barriers have no image lowering or band bending", "the k-mesh is shifted to leave out the zone's centre, so states at a band's very edge aren't sampled; a negative barrier means that the Fermi level lies in the band, and its size is rough", "VASP supplied the band edges' small steps from the k-mesh to the true extrema, and the spin–orbit shift"], "electron_barrier_eV": 0.67, "hole_barrier_eV": 0.45, "hse06_band_gap_eV": 1.12, "interface_energy_J_per_m2": 0.89, "interface_energy_with_no_reservoir_J_per_m2": 0.89, "values_are": "means over the cells", "cells_without_a_result": 0, "barrier_standard_error_eV": 0.08, "barrier_standard_error_is": "from the 0.14 eV by which such a contact's cells usually scatter", "chemical_potentials_against_the_elements_eV": {"Si": 0.0, "Ag": -0.01, "Sn": -0.03}, "cells": [{"contact_face": "(110)", "contact_strains_percent": [4.4, -0.1], "area_angstrom2": 41.8, "formula": "Ag21Si52Sn9", "electron_barrier_eV": 0.67, "hole_barrier_eV": 0.45, "interface_energy_J_per_m2": 0.88, "rough_electron_barriers_at_the_semiconductors_upper_and_lower_faces_from_the_field_in_its_middle_eV": [0.73, 0.61], "k_mesh": [6, 4, 1], "largest_force_eV_per_angstrom": 0.062, "relaxation_settled": true, "thickest_mixed_layer_angstrom": 0.0, "contact_atoms": 30, "contact_atoms_over_3.6_angstrom_from_the_semiconductors": 21, "structure_from_the_learned_potential": {"lattice_angstrom": [[0.0, 5.44, 0.0], [-7.693, 0.0, 0.0], [1.191, -0.756, 39.71]], "species": ["Ag", "Ag", "Ag", "Ag", "Ag", "Sn", "Sn", "Ag", "Sn", "Si", "Si", "Si", "Si", "Si", "Si", "Si", "Si", "Si", "Si", "Si", "Si", "Si", "Si", "Si", "Si", "Si", "Si", "Si", "Si", "Si", "Si", "Si", "Si", "Si", "Si", "Si", "Si", "Si", "Si", "Si", "Si", "Si", "Si", "Si", "Si", "Si", "Si", "Si", "Si", "Si", "Si", "Si", "Si", "Si", "Si", "Si", "Si", "Si", "Si", "Si", "Si", "Ag", "Ag", "Ag", "Sn", "Sn", "Ag", "Ag", "Ag", "Ag", "Ag", "Ag", "Sn", "Sn", "Ag", "Ag", "Ag", "Ag", "Ag", "Ag", "Sn", "Sn"], "cartesian_positions_angstrom": [[-0.855, 5.751, -16.884], [-4.754, 4.018, -16.683], [-3.581, 1.222, -16.049], [-7.428, 3.08, -15.958], [-2.283, 3.936, -15.16], [0.292, 5.106, -13.955], [-5.611, 2.147, -14.065], [-4.389, 5.102, -13.81], [-2.005, 1.452, -13.768], [0.014, 4.059, -11.534], [-5.724, 2.779, -11.478], [-3.841, 4.16, -11.573], [-1.954, 2.772, -11.487], [-0.0, 5.453, -9.638], [-5.754, 1.336, -9.634], [-3.827, 0.007, -9.617], [-1.919, 1.37, -9.605], [-7.685, 4.089, -7.705], [-5.765, 2.72, -7.715], [-3.839, 4.081, -7.696], [-1.914, 2.728, -7.684], [-5.766, 1.367, -5.778], [-1.918, 1.359, -5.767], [-3.846, 0.002, -5.772], [0.007, 0.002, -5.773], [-3.846, 4.08, -3.846], [0.0, 4.08, -3.846], [-1.923, 2.72, -3.846], [-5.77, 2.72, -3.846], [-1.923, 1.36, -1.923], [-5.77, 1.36, -1.923], [0.0, 0.0, -1.923], [-3.846, 0.0, -1.923], [0.0, 4.08, 0.0], [-3.846, 4.08, 0.0], [-5.77, 2.72, 0.0], [-1.923, 2.72, 0.0], [-5.77, 1.36, 1.923], [-1.923, 1.36, 1.923], [-3.846, 0.0, 1.923], [0.0, 0.0, 1.923], [-3.846, 4.08, 3.846], [0.0, 4.08, 3.846], [-1.923, 2.72, 3.846], [-5.77, 2.72, 3.846], [-1.928, 1.359, 5.771], [-5.772, 1.358, 5.772], [-0.003, -0.003, 5.773], [-3.852, -0.003, 5.773], [-7.692, 4.066, 7.692], [-1.937, 2.724, 7.694], [-3.86, 4.084, 7.706], [-5.772, 2.702, 7.709], [-7.708, -0.01, 9.614], [-1.933, 1.338, 9.606], [-3.854, 5.428, 9.651], [-5.788, 1.348, 9.651], [-1.914, 2.69, 11.525], [-0.052, 4.132, 11.583], [-5.788, 2.794, 11.522], [-3.822, 4.081, 11.582], [-1.084, 0.671, 12.947], [-3.786, 5.175, 13.806], [-6.884, 4.418, 14.083], [-5.917, 1.586, 13.873], [-2.534, 2.494, 14.473], [-1.496, -0.361, 15.606], [-4.949, 3.439, 15.796], [-0.091, 2.445, 16.119], [-4.068, 0.671, 16.455], [-6.755, -0.323, 17.205], [-2.716, 3.294, 17.498], [-1.624, 0.64, 18.264], [-5.564, 2.304, 18.304], [-4.378, -0.414, 19.142], [-0.431, 3.29, 19.16], [-3.234, 2.325, 20.176], [-7.027, 0.421, 20.076], [-2.055, -0.513, 20.969], [-5.826, 3.261, 21.035], [-4.733, 0.473, 21.997], [-0.852, 2.247, 21.865]]}, "structure_relaxed_in_r2scan": {"lattice_angstrom": [[0.0, 5.44, 0.0], [-7.693, 0.0, 0.0], [1.225, -0.811, 39.813]], "species": ["Ag", "Ag", "Ag", "Ag", "Ag", "Sn", "Sn", "Ag", "Sn", "Si", "Si", "Si", "Si", "Si", "Si", "Si", "Si", "Si", "Si", "Si", "Si", "Si", "Si", "Si", "Si", "Si", "Si", "Si", "Si", "Si", "Si", "Si", "Si", "Si", "Si", "Si", "Si", "Si", "Si", "Si", "Si", "Si", "Si", "Si", "Si", "Si", "Si", "Si", "Si", "Si", "Si", "Si", "Si", "Si", "Si", "Si", "Si", "Si", "Si", "Si", "Si", "Ag", "Ag", "Ag", "Sn", "Sn", "Ag", "Ag", "Ag", "Ag", "Ag", "Ag", "Sn", "Sn", "Ag", "Ag", "Ag", "Ag", "Ag", "Ag", "Sn", "Sn"], "cartesian_positions_angstrom": [[-0.856, 5.793, -16.975], [-4.692, 4.081, -16.768], [-3.578, 1.296, -16.064], [-7.367, 3.175, -16.038], [-2.239, 3.967, -15.198], [0.242, 5.068, -13.918], [-5.691, 2.122, -14.053], [-4.345, 5.12, -13.82], [-2.03, 1.486, -13.758], [0.014, 4.032, -11.509], [-5.729, 2.742, -11.471], [-3.852, 4.141, -11.583], [-1.958, 2.752, -11.459], [-0.008, 5.439, -9.624], [-5.759, 1.319, -9.616], [-3.83, -0.01, -9.618], [-1.927, 1.352, -9.587], [-7.688, 4.077, -7.7], [-5.768, 2.711, -7.707], [-3.842, 4.068, -7.698], [-1.917, 2.719, -7.676], [-5.768, 1.36, -5.774], [-1.919, 1.354, -5.764], [-3.847, -0.003, -5.775], [0.005, -0.004, -5.772], [-3.846, 4.08, -3.846], [0.0, 4.08, -3.846], [-1.923, 2.72, -3.846], [-5.77, 2.72, -3.846], [-1.923, 1.36, -1.923], [-5.77, 1.36, -1.923], [0.0, 0.0, -1.923], [-3.846, 0.0, -1.923], [0.0, 4.08, 0.0], [-3.846, 4.08, 0.0], [-5.77, 2.72, 0.0], [-1.923, 2.72, 0.0], [-5.77, 1.36, 1.923], [-1.923, 1.36, 1.923], [-3.846, 0.0, 1.923], [0.0, 0.0, 1.923], [-3.846, 4.08, 3.846], [0.0, 4.08, 3.846], [-1.923, 2.72, 3.846], [-5.77, 2.72, 3.846], [-1.931, 1.361, 5.776], [-5.774, 1.358, 5.77], [-0.005, -0.001, 5.773], [-3.853, -0.001, 5.771], [-7.699, 4.072, 7.693], [-1.941, 2.728, 7.698], [-3.865, 4.087, 7.702], [-5.778, 2.71, 7.7], [-7.716, -0.006, 9.613], [-1.941, 1.345, 9.611], [-3.863, 5.43, 9.642], [-5.793, 1.353, 9.631], [-1.939, 2.714, 11.534], [-0.064, 4.126, 11.57], [-5.803, 2.799, 11.495], [-3.847, 4.103, 11.593], [-1.105, 0.643, 12.91], [-3.79, 5.193, 13.81], [-6.897, 4.424, 14.112], [-5.935, 1.588, 13.829], [-2.482, 2.496, 14.456], [-1.509, -0.328, 15.602], [-4.938, 3.393, 15.777], [-0.083, 2.457, 16.112], [-4.073, 0.628, 16.483], [-6.754, -0.327, 17.176], [-2.722, 3.316, 17.505], [-1.589, 0.654, 18.261], [-5.551, 2.317, 18.316], [-4.35, -0.395, 19.183], [-0.431, 3.298, 19.168], [-3.205, 2.325, 20.177], [-7.002, 0.402, 20.07], [-2.014, -0.497, 21.002], [-5.8, 3.258, 21.052], [-4.689, 0.456, 22.032], [-0.83, 2.257, 21.912]]}}, {"contact_face": "(100)", "contact_strains_percent": [4.4, -4.2], "area_angstrom2": 62.8, "formula": "Ag42Si78Sn14", "electron_barrier_eV": 0.64, "hole_barrier_eV": 0.48, "interface_energy_J_per_m2": 0.9, "rough_electron_barriers_at_the_semiconductors_upper_and_lower_faces_from_the_field_in_its_middle_eV": [0.69, 0.59], "k_mesh": [6, 2, 1], "largest_force_eV_per_angstrom": 0.054, "relaxation_settled": true, "thickest_mixed_layer_angstrom": 0.0, "contact_atoms": 56, "contact_atoms_over_3.6_angstrom_from_the_semiconductors": 40, "structure_from_the_learned_potential": {"lattice_angstrom": [[0.0, 5.44, 0.0], [-11.539, 0.0, 0.0], [1.959, 0.62, 42.298]], "species": ["Sn", "Ag", "Sn", "Ag", "Ag", "Ag", "Ag", "Ag", "Ag", "Ag", "Ag", "Ag", "Sn", "Sn", "Ag", "Ag", "Si", "Si", "Si", "Si", "Si", "Si", "Si", "Si", "Si", "Si", "Si", "Si", "Si", "Si", "Si", "Si", "Si", "Si", "Si", "Si", "Si", "Si", "Si", "Si", "Si", "Si", "Si", "Si", "Si", "Si", "Si", "Si", "Si", "Si", "Si", "Si", "Si", "Si", "Si", "Si", "Si", "Si", "Si", "Si", "Si", "Si", "Si", "Si", "Si", "Si", "Si", "Si", "Si", "Si", "Si", "Si", "Si", "Si", "Si", "Si", "Si", "Si", "Si", "Si", "Si", "Si", "Si", "Si", "Si", "Si", "Si", "Si", "Si", "Si", "Si", "Si", "Si", "Si", "Ag", "Ag", "Sn", "Sn", "Ag", "Ag", "Ag", "Ag", "Ag", "Ag", "Ag", "Ag", "Ag", "Ag", "Sn", "Sn", "Ag", "Ag", "Ag", "Ag", "Ag", "Ag", "Sn", "Sn", "Ag", "Ag", "Ag", "Ag", "Ag", "Ag", "Sn", "Sn", "Ag", "Ag", "Ag", "Ag", "Ag", "Ag", "Sn", "Sn"], "cartesian_positions_angstrom": [[-0.909, 2.638, -16.396], [-3.846, 2.678, -16.45], [-6.78, 2.633, -16.389], [-8.172, 0.094, -16.406], [-11.033, 0.102, -16.4], [-9.614, 2.892, -16.27], [-2.358, 5.296, -16.108], [-5.308, 5.293, -16.12], [-11.132, 3.953, -14.097], [-8.12, 3.967, -14.088], [-5.314, 3.056, -14.035], [-2.391, 3.021, -14.036], [-9.609, 1.211, -13.8], [-3.843, 0.282, -13.64], [-6.695, 0.731, -13.178], [-0.976, 0.732, -13.171], [-9.603, 2.83, -11.592], [-7.628, 4.163, -11.56], [-0.036, 4.165, -11.558], [-3.834, 3.987, -11.55], [-5.822, 2.667, -11.523], [-1.846, 2.671, -11.527], [-9.607, 1.421, -9.66], [-3.838, 5.401, -9.634], [-7.704, 0.038, -9.618], [-11.512, 0.04, -9.616], [-5.749, 1.332, -9.599], [-1.926, 1.334, -9.603], [-5.763, 2.724, -7.695], [-1.917, 2.723, -7.695], [-7.691, 4.09, -7.704], [-11.528, 4.089, -7.705], [-9.61, 2.732, -7.702], [-3.839, 4.076, -7.69], [-1.916, 1.362, -5.771], [-9.612, 1.363, -5.778], [-5.768, 1.363, -5.771], [0.003, 0.001, -5.772], [-7.69, 0.002, -5.772], [-3.843, 0.005, -5.771], [0.0, 4.08, -3.846], [-7.693, 4.08, -3.846], [-3.846, 4.08, -3.846], [-9.616, 2.72, -3.846], [-5.77, 2.72, -3.846], [-1.923, 2.72, -3.846], [-9.616, 1.36, -1.923], [-5.77, 1.36, -1.923], [-1.923, 1.36, -1.923], [-7.693, 0.0, -1.923], [-3.846, 0.0, -1.923], [0.0, 0.0, -1.923], [-7.693, 4.08, 0.0], [-3.846, 4.08, 0.0], [0.0, 4.08, 0.0], [-5.77, 2.72, 0.0], [-1.923, 2.72, 0.0], [-9.616, 2.72, 0.0], [-5.77, 1.36, 1.923], [-1.923, 1.36, 1.923], [-9.616, 1.36, 1.923], [-3.846, 0.0, 1.923], [0.0, 0.0, 1.923], [-7.693, 0.0, 1.923], [-3.846, 4.08, 3.846], [0.0, 4.08, 3.846], [-7.693, 4.08, 3.846], [-1.923, 2.72, 3.846], [-9.616, 2.72, 3.846], [-5.77, 2.72, 3.846], [-1.926, 1.357, 5.775], [-9.62, 1.358, 5.771], [-5.77, 1.358, 5.77], [-0.003, -0.003, 5.773], [-7.696, -0.0, 5.774], [-3.85, -0.003, 5.773], [-1.93, 2.721, 7.701], [-7.698, 4.067, 7.694], [-11.548, 4.078, 7.7], [-3.848, 4.078, 7.7], [-5.777, 2.712, 7.699], [-9.621, 2.713, 7.699], [-0.025, 0.023, 9.613], [-5.79, 1.32, 9.608], [-3.84, 0.016, 9.617], [-9.613, 1.325, 9.61], [-1.934, 1.396, 9.653], [-7.704, 5.391, 9.641], [-1.931, 2.821, 11.569], [-11.493, 4.143, 11.551], [-5.721, 2.642, 11.541], [-3.912, 4.133, 11.555], [-9.688, 2.647, 11.544], [-7.704, 3.955, 11.546], [-4.822, 0.654, 13.084], [-10.603, 0.681, 13.093], [-1.929, 1.297, 13.793], [-7.697, 0.058, 13.742], [-9.119, 2.746, 14.067], [-0.425, 3.981, 14.09], [-6.202, 2.79, 14.069], [-3.361, 4.03, 14.092], [-0.408, 0.541, 16.241], [-6.151, 0.684, 16.182], [-3.297, 0.486, 16.31], [-1.892, 3.158, 16.347], [-9.095, 0.729, 16.241], [-7.662, 3.649, 16.307], [-10.523, 3.346, 16.449], [-4.782, 3.294, 16.454], [-0.456, 4.274, 18.756], [-6.212, 4.384, 18.73], [-9.094, 4.395, 18.743], [-3.318, 4.238, 18.775], [-10.547, 1.467, 18.717], [-4.733, 1.432, 18.722], [-1.869, 1.516, 18.762], [-7.63, 1.689, 18.674], [-0.432, 0.552, 21.153], [-6.208, 0.632, 21.125], [-9.076, 0.644, 21.125], [-3.313, 0.539, 21.159], [-1.876, 3.344, 21.184], [-7.649, 3.485, 21.122], [-10.515, 3.298, 21.142], [-4.783, 3.285, 21.148], [-0.42, 4.276, 23.557], [-6.217, 4.358, 23.545], [-9.089, 4.363, 23.544], [-3.351, 4.265, 23.558], [-10.571, 1.458, 23.545], [-4.72, 1.45, 23.545], [-1.876, 1.466, 23.629], [-7.644, 1.693, 23.51]]}, "structure_relaxed_in_r2scan": {"lattice_angstrom": [[0.0, 5.44, 0.0], [-11.539, 0.0, 0.0], [1.964, 0.622, 42.234]], "species": ["Sn", "Ag", "Sn", "Ag", "Ag", "Ag", "Ag", "Ag", "Ag", "Ag", "Ag", "Ag", "Sn", "Sn", "Ag", "Ag", "Si", "Si", "Si", "Si", "Si", "Si", "Si", "Si", "Si", "Si", "Si", "Si", "Si", "Si", "Si", "Si", "Si", "Si", "Si", "Si", "Si", "Si", "Si", "Si", "Si", "Si", "Si", "Si", "Si", "Si", "Si", "Si", "Si", "Si", "Si", "Si", "Si", "Si", "Si", "Si", "Si", "Si", "Si", "Si", "Si", "Si", "Si", "Si", "Si", "Si", "Si", "Si", "Si", "Si", "Si", "Si", "Si", "Si", "Si", "Si", "Si", "Si", "Si", "Si", "Si", "Si", "Si", "Si", "Si", "Si", "Si", "Si", "Si", "Si", "Si", "Si", "Si", "Si", "Ag", "Ag", "Sn", "Sn", "Ag", "Ag", "Ag", "Ag", "Ag", "Ag", "Ag", "Ag", "Ag", "Ag", "Sn", "Sn", "Ag", "Ag", "Ag", "Ag", "Ag", "Ag", "Sn", "Sn", "Ag", "Ag", "Ag", "Ag", "Ag", "Ag", "Sn", "Sn", "Ag", "Ag", "Ag", "Ag", "Ag", "Ag", "Sn", "Sn"], "cartesian_positions_angstrom": [[-0.914, 2.614, -16.358], [-3.847, 2.683, -16.396], [-6.777, 2.616, -16.354], [-8.175, 0.096, -16.375], [-11.042, 0.1, -16.371], [-9.614, 2.897, -16.274], [-2.368, 5.284, -16.1], [-5.309, 5.292, -16.106], [-11.129, 3.964, -14.073], [-8.12, 3.982, -14.064], [-5.334, 3.128, -14.016], [-2.37, 3.091, -14.014], [-9.61, 1.231, -13.818], [-3.838, 0.291, -13.631], [-6.679, 0.748, -13.206], [-0.987, 0.746, -13.197], [-9.607, 2.856, -11.585], [-7.616, 4.155, -11.547], [-0.058, 4.157, -11.547], [-3.838, 3.935, -11.562], [-5.84, 2.641, -11.52], [-1.835, 2.644, -11.519], [-9.61, 1.418, -9.663], [-3.84, 5.383, -9.65], [-7.708, 0.037, -9.618], [-11.511, 0.037, -9.617], [-5.749, 1.319, -9.598], [-1.931, 1.319, -9.598], [-5.763, 2.716, -7.699], [-1.921, 2.716, -7.699], [-7.692, 4.084, -7.71], [-11.53, 4.084, -7.71], [-9.611, 2.73, -7.707], [-3.842, 4.07, -7.698], [-1.917, 1.361, -5.77], [-9.613, 1.359, -5.78], [-5.77, 1.36, -5.77], [0.003, -0.003, -5.776], [-7.69, -0.003, -5.776], [-3.844, 0.003, -5.776], [0.0, 4.08, -3.846], [-7.693, 4.08, -3.846], [-3.846, 4.08, -3.846], [-9.616, 2.72, -3.846], [-5.77, 2.72, -3.846], [-1.923, 2.72, -3.846], [-9.616, 1.36, -1.923], [-5.77, 1.36, -1.923], [-1.923, 1.36, -1.923], [-7.693, 0.0, -1.923], [-3.846, 0.0, -1.923], [0.0, 0.0, -1.923], [-7.693, 4.08, 0.0], [-3.846, 4.08, 0.0], [0.0, 4.08, 0.0], [-5.77, 2.72, 0.0], [-1.923, 2.72, 0.0], [-9.616, 2.72, 0.0], [-5.77, 1.36, 1.923], [-1.923, 1.36, 1.923], [-9.616, 1.36, 1.923], [-3.846, 0.0, 1.923], [0.0, 0.0, 1.923], [-7.693, 0.0, 1.923], [-3.846, 4.08, 3.846], [0.0, 4.08, 3.846], [-7.693, 4.08, 3.846], [-1.923, 2.72, 3.846], [-9.616, 2.72, 3.846], [-5.77, 2.72, 3.846], [-1.926, 1.358, 5.779], [-9.62, 1.361, 5.772], [-5.77, 1.362, 5.771], [-0.002, -0.001, 5.772], [-7.695, 0.002, 5.777], [-3.849, -0.001, 5.773], [-1.927, 2.726, 7.707], [-7.697, 4.073, 7.702], [-11.546, 4.082, 7.701], [-3.847, 4.082, 7.702], [-5.776, 2.716, 7.7], [-9.617, 2.717, 7.7], [-0.018, 0.03, 9.61], [-5.788, 1.328, 9.606], [-3.837, 0.024, 9.615], [-9.607, 1.335, 9.609], [-1.928, 1.397, 9.653], [-7.699, 5.4, 9.648], [-1.928, 2.85, 11.559], [-11.481, 4.141, 11.536], [-5.713, 2.644, 11.54], [-3.918, 4.131, 11.541], [-9.688, 2.652, 11.546], [-7.698, 3.942, 11.541], [-4.818, 0.647, 13.047], [-10.62, 0.676, 13.049], [-1.933, 1.333, 13.815], [-7.695, -0.025, 13.804], [-9.121, 2.662, 14.077], [-0.403, 3.998, 14.091], [-6.181, 2.726, 14.081], [-3.367, 4.056, 14.091], [-0.42, 0.533, 16.262], [-6.165, 0.682, 16.224], [-3.309, 0.497, 16.318], [-1.884, 3.182, 16.354], [-9.101, 0.709, 16.277], [-7.654, 3.608, 16.322], [-10.518, 3.334, 16.43], [-4.775, 3.305, 16.436], [-0.447, 4.265, 18.746], [-6.204, 4.402, 18.725], [-9.096, 4.405, 18.734], [-3.312, 4.244, 18.763], [-10.557, 1.477, 18.724], [-4.741, 1.46, 18.725], [-1.875, 1.508, 18.746], [-7.64, 1.692, 18.713], [-0.441, 0.548, 21.131], [-6.205, 0.633, 21.116], [-9.088, 0.642, 21.116], [-3.31, 0.544, 21.131], [-1.876, 3.327, 21.17], [-7.648, 3.483, 21.108], [-10.519, 3.315, 21.142], [-4.777, 3.309, 21.144], [-0.414, 4.296, 23.54], [-6.216, 4.36, 23.53], [-9.081, 4.362, 23.53], [-3.344, 4.294, 23.54], [-10.57, 1.458, 23.511], [-4.724, 1.457, 23.509], [-1.878, 1.492, 23.603], [-7.648, 1.679, 23.474]]}}, {"contact_face": "(010)", "contact_strains_percent": [7.0, 4.4], "area_angstrom2": 83.7, "formula": "Ag46Si100Sn19", "electron_barrier_eV": 0.7, "hole_barrier_eV": 0.42, "interface_energy_J_per_m2": 0.88, "k_mesh": [6, 2, 1], "largest_force_eV_per_angstrom": 0.055, "relaxation_settled": true, "thickest_mixed_layer_angstrom": 0.6, "contact_atoms": 65, "contact_atoms_over_3.6_angstrom_from_the_semiconductors": 45, "structure_from_the_learned_potential": {"lattice_angstrom": [[0.0, 5.44, 0.0], [-15.386, 0.0, 0.0], [4.472, 1.211, 40.027]], "species": ["Sn", "Ag", "Ag", "Ag", "Sn", "Sn", "Ag", "Ag", "Ag", "Ag", "Ag", "Ag", "Ag", "Sn", "Sn", "Sn", "Si", "Si", "Si", "Si", "Si", "Si", "Si", "Si", "Si", "Si", "Si", "Si", "Si", "Si", "Si", "Si", "Si", "Si", "Si", "Si", "Si", "Si", "Si", "Si", "Si", "Si", "Si", "Si", "Si", "Si", "Si", "Si", "Si", "Si", "Si", "Si", "Si", "Si", "Si", "Si", "Si", "Si", "Si", "Si", "Si", "Si", "Si", "Si", "Si", "Si", "Si", "Si", "Si", "Si", "Si", "Si", "Si", "Si", "Si", "Si", "Si", "Si", "Si", "Si", "Si", "Si", "Si", "Si", "Si", "Si", "Si", "Si", "Si", "Si", "Si", "Si", "Si", "Si", "Si", "Si", "Si", "Si", "Si", "Si", "Si", "Si", "Si", "Si", "Si", "Si", "Si", "Si", "Si", "Si", "Si", "Si", "Ag", "Si", "Si", "Si", "Si", "Sn", "Sn", "Ag", "Sn", "Sn", "Ag", "Ag", "Ag", "Ag", "Ag", "Ag", "Ag", "Ag", "Sn", "Sn", "Ag", "Sn", "Ag", "Ag", "Ag", "Ag", "Ag", "Ag", "Ag", "Sn", "Sn", "Sn", "Ag", "Ag", "Ag", "Ag", "Ag", "Ag", "Ag", "Ag", "Ag", "Ag", "Ag", "Ag", "Sn", "Sn", "Sn", "Ag", "Ag", "Ag", "Ag", "Ag", "Ag"], "cartesian_positions_angstrom": [[-14.374, 4.708, -16.371], [-6.61, 0.645, -16.39], [-11.948, 0.921, -16.081], [-1.757, 0.49, -15.842], [-9.737, 4.515, -15.659], [-4.757, 4.365, -15.134], [-2.23, 3.079, -14.454], [-7.467, 3.008, -14.957], [-12.289, 3.49, -14.876], [-5.219, 1.627, -13.922], [-14.89, 2.192, -14.9], [-10.079, 1.812, -14.049], [-0.047, 5.014, -13.769], [-12.754, 0.72, -13.248], [-2.713, 0.531, -13.115], [-7.743, 0.279, -13.666], [-9.676, 2.816, -11.759], [-5.68, 2.784, -11.716], [-11.63, 4.198, -11.584], [0.018, 3.91, -11.58], [-7.674, 4.088, -11.586], [-3.734, 4.114, -11.432], [-13.393, 2.643, -11.479], [-1.942, 2.606, -11.473], [-9.633, 1.446, -9.76], [-5.741, 1.429, -9.724], [-11.521, 0.023, -9.604], [-15.373, 5.349, -9.648], [-7.689, 0.075, -9.702], [-13.464, 1.318, -9.554], [-3.851, 5.456, -9.531], [-1.897, 1.296, -9.54], [-9.593, 2.732, -7.762], [-7.69, 4.136, -7.752], [-11.519, 4.073, -7.703], [-5.787, 2.733, -7.74], [-13.457, 2.711, -7.663], [-1.91, 2.716, -7.666], [-15.372, 4.068, -7.675], [-3.855, 4.067, -7.654], [-13.446, 1.349, -5.749], [-9.608, 1.38, -5.804], [-5.78, 1.375, -5.795], [-1.923, 1.354, -5.753], [-11.522, -0.005, -5.776], [-7.695, 0.003, -5.783], [-3.856, 0.01, -5.753], [0.005, 0.007, -5.765], [-11.539, 4.08, -3.846], [-7.693, 4.08, -3.846], [-3.846, 4.08, -3.846], [0.0, 4.08, -3.846], [-9.616, 2.72, -3.846], [-5.77, 2.72, -3.846], [-1.923, 2.72, -3.846], [-13.462, 2.72, -3.846], [-9.616, 1.36, -1.923], [-5.77, 1.36, -1.923], [-1.923, 1.36, -1.923], [-13.462, 1.36, -1.923], [-7.693, 0.0, -1.923], [-3.846, 0.0, -1.923], [0.0, 0.0, -1.923], [-11.539, 0.0, -1.923], [-7.693, 4.08, 0.0], [-3.846, 4.08, 0.0], [0.0, 4.08, 0.0], [-11.539, 4.08, 0.0], [-5.77, 2.72, 0.0], [-1.923, 2.72, 0.0], [-13.462, 2.72, 0.0], [-9.616, 2.72, 0.0], [-5.77, 1.36, 1.923], [-1.923, 1.36, 1.923], [-13.462, 1.36, 1.923], [-9.616, 1.36, 1.923], [-3.846, 0.0, 1.923], [0.0, 0.0, 1.923], [-11.539, 0.0, 1.923], [-7.693, 0.0, 1.923], [-3.846, 4.08, 3.846], [0.0, 4.08, 3.846], [-11.539, 4.08, 3.846], [-7.693, 4.08, 3.846], [-1.923, 2.72, 3.846], [-13.462, 2.72, 3.846], [-9.616, 2.72, 3.846], [-5.77, 2.72, 3.846], [-1.919, 1.361, 5.786], [-13.482, 1.358, 5.767], [-9.617, 1.356, 5.767], [-5.764, 1.36, 5.762], [-0.01, -0.02, 5.795], [-11.55, 0.011, 5.758], [-7.693, 0.001, 5.765], [-3.843, -0.005, 5.789], [-11.532, 4.061, 7.657], [-3.853, 4.085, 7.735], [-1.947, 2.706, 7.734], [-5.774, 2.725, 7.675], [-13.464, 2.722, 7.689], [-7.712, 4.078, 7.68], [-15.404, 4.066, 7.76], [-9.62, 2.709, 7.687], [-13.415, 1.299, 9.555], [-5.791, 1.333, 9.568], [-1.961, 1.352, 9.674], [-3.877, 5.38, 9.722], [-15.392, 0.039, 9.663], [-11.472, 5.413, 9.578], [-7.753, 0.038, 9.571], [-9.652, 1.458, 9.693], [-10.491, 3.589, 11.091], [-5.905, 2.688, 11.469], [-3.935, 3.972, 11.681], [-7.751, 4.154, 11.523], [-2.079, 2.531, 11.708], [-13.212, 2.613, 11.812], [-0.171, 4.303, 12.036], [-9.125, 1.641, 12.348], [-11.919, -0.001, 12.658], [-6.368, 0.604, 13.084], [-1.544, 0.986, 13.573], [-9.099, 4.471, 13.66], [-11.378, 2.703, 13.987], [-1.184, 3.854, 14.908], [-6.378, 3.377, 14.647], [-14.265, 5.508, 14.391], [-3.95, 4.912, 14.01], [-0.843, 6.507, 16.379], [-8.736, 1.734, 15.186], [-13.835, 2.685, 15.609], [-11.263, 5.443, 15.37], [-3.562, 2.222, 15.266], [-6.042, 6.023, 15.93], [-11.036, 2.877, 16.772], [-0.575, 3.721, 17.702], [-5.737, 3.314, 17.377], [-8.48, 4.398, 16.532], [-13.497, 5.25, 17.188], [-3.251, 4.902, 16.766], [-10.685, 5.63, 18.137], [-0.121, 6.22, 19.212], [-5.363, 5.947, 18.726], [-8.096, 1.694, 18.007], [-13.3, 2.518, 18.476], [-3.021, 2.208, 18.071], [-7.825, 4.377, 19.337], [-12.816, 4.92, 20.018], [-2.659, 4.801, 19.56], [-10.334, 2.907, 19.519], [0.114, 3.502, 20.542], [-5.103, 3.289, 20.173], [-10.05, 5.59, 20.876], [0.57, 5.983, 22.158], [-4.634, 5.789, 21.622], [-7.5, 1.828, 20.944], [-12.54, 2.112, 21.317], [-2.452, 2.137, 20.906], [-9.788, 3.083, 22.319], [0.449, 3.215, 23.359], [-4.8, 3.032, 23.013], [-7.252, 4.587, 22.204], [-12.324, 4.531, 22.864], [-2.004, 4.616, 22.398]]}, "structure_relaxed_in_r2scan": {"lattice_angstrom": [[0.0, 5.44, 0.0], [-15.386, 0.0, 0.0], [4.509, 1.216, 40.036]], "species": ["Sn", "Ag", "Ag", "Ag", "Sn", "Sn", "Ag", "Ag", "Ag", "Ag", "Ag", "Ag", "Ag", "Sn", "Sn", "Sn", "Si", "Si", "Si", "Si", "Si", "Si", "Si", "Si", "Si", "Si", "Si", "Si", "Si", "Si", "Si", "Si", "Si", "Si", "Si", "Si", "Si", "Si", "Si", "Si", "Si", "Si", "Si", "Si", "Si", "Si", "Si", "Si", "Si", "Si", "Si", "Si", "Si", "Si", "Si", "Si", "Si", "Si", "Si", "Si", "Si", "Si", "Si", "Si", "Si", "Si", "Si", "Si", "Si", "Si", "Si", "Si", "Si", "Si", "Si", "Si", "Si", "Si", "Si", "Si", "Si", "Si", "Si", "Si", "Si", "Si", "Si", "Si", "Si", "Si", "Si", "Si", "Si", "Si", "Si", "Si", "Si", "Si", "Si", "Si", "Si", "Si", "Si", "Si", "Si", "Si", "Si", "Si", "Si", "Si", "Si", "Si", "Ag", "Si", "Si", "Si", "Si", "Sn", "Sn", "Ag", "Sn", "Sn", "Ag", "Ag", "Ag", "Ag", "Ag", "Ag", "Ag", "Ag", "Sn", "Sn", "Ag", "Sn", "Ag", "Ag", "Ag", "Ag", "Ag", "Ag", "Ag", "Sn", "Sn", "Sn", "Ag", "Ag", "Ag", "Ag", "Ag", "Ag", "Ag", "Ag", "Ag", "Ag", "Ag", "Ag", "Sn", "Sn", "Sn", "Ag", "Ag", "Ag", "Ag", "Ag", "Ag"], "cartesian_positions_angstrom": [[-14.358, 4.694, -16.375], [-6.561, 0.649, -16.399], [-11.977, 0.919, -16.06], [-1.776, 0.474, -15.829], [-9.742, 4.521, -15.665], [-4.776, 4.339, -15.126], [-2.206, 3.086, -14.504], [-7.462, 2.979, -14.97], [-12.276, 3.472, -14.889], [-5.214, 1.594, -13.905], [-14.887, 2.169, -14.99], [-10.074, 1.797, -14.044], [-0.023, 5.022, -13.773], [-12.742, 0.718, -13.221], [-2.689, 0.534, -13.083], [-7.738, 0.26, -13.693], [-9.682, 2.818, -11.763], [-5.669, 2.779, -11.721], [-11.644, 4.192, -11.571], [0.003, 3.917, -11.589], [-7.666, 4.079, -11.592], [-3.734, 4.123, -11.421], [-13.408, 2.643, -11.461], [-1.953, 2.61, -11.444], [-9.636, 1.449, -9.762], [-5.747, 1.436, -9.719], [-11.524, 0.028, -9.601], [-15.373, 5.346, -9.645], [-7.691, 0.074, -9.71], [-13.472, 1.317, -9.544], [-3.859, 5.462, -9.524], [-1.898, 1.29, -9.522], [-9.594, 2.733, -7.762], [-7.696, 4.139, -7.755], [-11.519, 4.075, -7.701], [-5.795, 2.735, -7.738], [-13.455, 2.714, -7.66], [-1.911, 2.716, -7.655], [-15.374, 4.062, -7.676], [-3.859, 4.06, -7.653], [-13.448, 1.35, -5.752], [-9.604, 1.379, -5.803], [-5.786, 1.373, -5.794], [-1.925, 1.348, -5.751], [-11.52, -0.001, -5.775], [-7.697, -0.0, -5.784], [-3.859, 0.006, -5.756], [0.007, 0.004, -5.766], [-11.539, 4.08, -3.846], [-7.693, 4.08, -3.846], [-3.846, 4.08, -3.846], [0.0, 4.08, -3.846], [-9.616, 2.72, -3.846], [-5.77, 2.72, -3.846], [-1.923, 2.72, -3.846], [-13.462, 2.72, -3.846], [-9.616, 1.36, -1.923], [-5.77, 1.36, -1.923], [-1.923, 1.36, -1.923], [-13.462, 1.36, -1.923], [-7.693, 0.0, -1.923], [-3.846, 0.0, -1.923], [0.0, 0.0, -1.923], [-11.539, 0.0, -1.923], [-7.693, 4.08, 0.0], [-3.846, 4.08, 0.0], [0.0, 4.08, 0.0], [-11.539, 4.08, 0.0], [-5.77, 2.72, 0.0], [-1.923, 2.72, 0.0], [-13.462, 2.72, 0.0], [-9.616, 2.72, 0.0], [-5.77, 1.36, 1.923], [-1.923, 1.36, 1.923], [-13.462, 1.36, 1.923], [-9.616, 1.36, 1.923], [-3.846, 0.0, 1.923], [0.0, 0.0, 1.923], [-11.539, 0.0, 1.923], [-7.693, 0.0, 1.923], [-3.846, 4.08, 3.846], [0.0, 4.08, 3.846], [-11.539, 4.08, 3.846], [-7.693, 4.08, 3.846], [-1.923, 2.72, 3.846], [-13.462, 2.72, 3.846], [-9.616, 2.72, 3.846], [-5.77, 2.72, 3.846], [-1.923, 1.364, 5.789], [-13.478, 1.352, 5.765], [-9.613, 1.351, 5.764], [-5.764, 1.359, 5.76], [-0.011, -0.02, 5.801], [-11.546, 0.009, 5.758], [-7.687, 0.001, 5.759], [-3.842, -0.003, 5.788], [-11.525, 4.059, 7.655], [-3.849, 4.088, 7.734], [-1.946, 2.705, 7.737], [-5.766, 2.729, 7.669], [-13.457, 2.721, 7.678], [-7.706, 4.079, 7.673], [-15.398, 4.062, 7.758], [-9.611, 2.711, 7.679], [-13.408, 1.295, 9.543], [-5.784, 1.33, 9.554], [-1.948, 1.357, 9.683], [-3.866, 5.375, 9.724], [-15.386, 0.037, 9.655], [-11.464, 5.418, 9.568], [-7.754, 0.052, 9.555], [-9.654, 1.465, 9.68], [-10.451, 3.612, 11.112], [-5.914, 2.693, 11.447], [-3.939, 3.983, 11.701], [-7.728, 4.206, 11.521], [-2.068, 2.53, 11.731], [-13.176, 2.651, 11.761], [-0.151, 4.327, 12.027], [-9.178, 1.605, 12.338], [-11.928, 0.039, 12.651], [-6.384, 0.628, 13.084], [-1.58, 0.948, 13.587], [-9.09, 4.484, 13.663], [-11.374, 2.766, 13.98], [-1.169, 3.817, 14.896], [-6.401, 3.358, 14.706], [-14.301, 5.496, 14.386], [-3.992, 4.898, 14.027], [-0.831, 6.534, 16.39], [-8.761, 1.751, 15.171], [-13.807, 2.637, 15.619], [-11.292, 5.487, 15.373], [-3.561, 2.237, 15.292], [-6.054, 6.004, 15.926], [-11.054, 2.912, 16.761], [-0.595, 3.747, 17.697], [-5.724, 3.331, 17.398], [-8.507, 4.421, 16.552], [-13.528, 5.229, 17.186], [-3.215, 4.908, 16.757], [-10.731, 5.669, 18.143], [-0.127, 6.209, 19.252], [-5.352, 5.97, 18.702], [-8.099, 1.717, 17.973], [-13.326, 2.522, 18.469], [-3.002, 2.215, 18.096], [-7.821, 4.376, 19.347], [-12.836, 4.898, 20.026], [-2.673, 4.802, 19.569], [-10.33, 2.928, 19.49], [0.093, 3.503, 20.537], [-5.124, 3.305, 20.168], [-10.098, 5.595, 20.873], [0.611, 5.96, 22.193], [-4.639, 5.772, 21.62], [-7.506, 1.773, 20.933], [-12.544, 2.128, 21.32], [-2.515, 2.163, 20.94], [-9.769, 3.079, 22.262], [0.502, 3.224, 23.357], [-4.773, 3.031, 23.006], [-7.252, 4.524, 22.211], [-12.273, 4.534, 22.853], [-1.975, 4.635, 22.409]]}}], "run_times": ["structure search with the learned potential PET-MAD, 3 runs (82 to 165 atoms): 403 to 676 s each on 16 vCPUs (AMD EPYC).", "r²SCAN relaxation in our DFT code, 3 runs (82 to 165 atoms): 66 to 255 s each on 16 vCPUs (AMD EPYC).", "r²SCAN single point in our DFT code (82 atoms): 149 s on 16 vCPUs (AMD EPYC).", "r²SCAN single point in our DFT code, 2 runs (134 to 165 atoms): 114 to 205 s each on 16 vCPUs (AMD EPYC)."]}